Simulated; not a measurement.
{"material": "Cr(110) on NiSi(011) (MnP structure)", "family": "metal films on ceramics with which they would react", "design": {"metal": "Cr(110)", "substrate": "NiSi(011)"}, "interface": "Cr(110) on NiSi(011) (MnP structure)", "metal_structure": "bcc", "model": "A clean film on a clean face, at 0 K. It is strained to a common cell with at least six of its atoms to a layer, and never to a smaller one or a multiple of that, even where the two lattices match, so it usually meets the face at many different sites. The work of adhesion is the work to part them, or twice the metal's surface energy if that is less. The contact angle follows from it by the Young–Dupré equation.", "method": "r²SCAN+rVV10 with PAW at 450 eV, in our DFT code. The learned potential PET-MAD searched for the face's reconstruction and the film's placing, and DFT relaxed the lowest that it found, with the ceramic's lower half held and the film's outer layers rigid. There is no dipole correction. Each material's crystal and surface energy, and an insulator's band edges, were calculated once beforehand, and aren't among this design's timed runs.", "check_against_measurements": {"summary": "This method failed its check. On 45 pairs that would react, changes in the work of adhesion were 1.3 J/m² from those of liquid drops, mostly read at second hand, where 0.45 was allowed and predicting none gives 0.94. Under half of the large changes had the right sign. The drops' works were divided by 0.78, for temperature. A real drop lies on the products of its reaction, while this film lies on the unreacted crystal. The angle was not scored, and the height and any barrier are unchecked.", "properties": {}}, "warnings": ["This method makes chromium far too magnetic, with 2.4 to 2.8 μB inside test films and a lattice constant of 2.945 Å in our DFT code, and 2.7 μB and 2.950 Å for the crystal in VASP, against a measured 0.62 μB and 2.884 Å (as quoted by Harris-Lee et al. 2021, arXiv:2103.02532). Held nonmagnetic, in cells of other strains, its surface energy was a quarter higher, and its work to part about 0.1 J/m² higher on three oxides and 1.0 higher on one nitride. So its values needn't be real chromium's.", "The pair was screened for reactions by a potential with no spin, which can miss this metal's."], "work_of_adhesion_J_per_m2": 3.49, "work_to_part_J_per_m2": 3.49, "work_to_part_before_sides_relax_J_per_m2": 3.71, "work_to_part_by_PET_MAD_J_per_m2": 3.9, "given_back_as_sides_relax_J_per_m2": {"film": 0.12, "ceramic": 0.09}, "contact_angle_degrees": 83, "metal_surface_energy_J_per_m2": 3.13, "ceramic_surface_energy_mean_of_both_faces_J_per_m2": 1.97, "first_layer_above_highest_ceramic_atom_angstrom": 1.89, "first_layer_to_nearest_ceramic_atom": {"Cr–Si": {"least_angstrom": 2.32, "mean_angstrom": 2.56, "film_atoms": 16, "film_atoms_near_the_least": 12, "near_means_within_angstrom": 0.35}, "Cr–Ni": {"least_angstrom": 2.73, "mean_angstrom": 2.91, "film_atoms": 16, "film_atoms_near_the_least": 13, "near_means_within_angstrom": 0.35}}, "in_the_top_angstrom_of_a_cell_of_the_bare_face": "2 Si and 4 Ni", "area_angstrom2": 99.2, "film_principal_strains": [0.0508, -0.0381], "angle_as_laid_between_film_shortest_in_plane_bond_and_face_shortest_repeat_degrees": 0.0, "k_mesh": [5, 2, 1], "crystals": ["NiSi is indexed in Pnma, with a = 5.106 Å, b = 3.337 Å, c = 5.549 Å, as DFT relaxed it. It started from the Crystallography Open Database's entry 2300558, which PET-MAD relaxed first."], "structure_relaxed_by_PET_MAD": {"cell_angstrom": [[5.106, 0.0, 0.0], [0.0, 19.424, 0.0], [0.0, 0.0, 26.041]], "elements": ["Si", "Si", "Si", "Si", "Si", "Si", "Ni", "Ni", "Ni", "Ni", "Ni", "Ni", "Ni", "Ni", "Ni", "Ni", "Ni", "Ni", "Si", "Si", "Si", "Si", "Si", "Si", "Si", "Si", "Si", "Si", "Si", "Si", "Ni", "Ni", "Ni", "Ni", "Ni", "Ni", "Ni", "Ni", "Ni", "Ni", "Ni", "Ni", "Si", "Si", "Si", "Si", "Si", "Si", "Si", "Si", "Si", "Si", "Si", "Si", "Ni", "Ni", "Ni", "Ni", "Ni", "Ni", "Ni", "Ni", "Ni", "Ni", "Ni", "Ni", "Si", "Si", "Si", "Si", "Si", "Si", "Cr", "Cr", "Cr", "Cr", "Cr", "Cr", "Cr", "Cr", "Cr", "Cr", "Cr", "Cr", "Cr", "Cr", "Cr", "Cr", "Cr", "Cr", "Cr", "Cr", "Cr", "Cr", "Cr", "Cr", "Cr", "Cr", "Cr", "Cr", "Cr", "Cr", "Cr", "Cr", "Cr", "Cr", "Cr", "Cr", "Cr", "Cr", "Cr", "Cr", "Cr", "Cr", "Cr", "Cr", "Cr", "Cr", "Cr", "Cr", "Cr", "Cr", "Cr", "Cr", "Cr", "Cr", "Cr", "Cr", "Cr", "Cr", "Cr", "Cr", "Cr", "Cr", "Cr", "Cr"], "positions_angstrom": [[3.425, 2.811, 5.5], [3.425, 9.286, 5.5], [3.425, 15.76, 5.5], [4.239, 6.049, 5.501], [4.239, 12.524, 5.501], [4.239, 18.999, 5.501], [0.003, 1.52, 6.281], [0.003, 7.994, 6.281], [0.003, 14.469, 6.281], [2.553, 4.756, 6.278], [2.553, 11.231, 6.278], [2.553, 17.706, 6.278], [5.042, 4.122, 6.485], [5.042, 10.596, 6.485], [5.042, 17.071, 6.485], [2.62, 0.884, 6.486], [2.62, 7.359, 6.486], [2.62, 13.834, 6.486], [0.93, 6.051, 7.211], [0.93, 12.526, 7.211], [0.93, 19.001, 7.211], [1.627, 2.815, 7.211], [1.627, 9.289, 7.211], [1.627, 15.764, 7.211], [3.5, 4.282, 8.248], [3.5, 10.757, 8.248], [3.5, 17.232, 8.248], [4.16, 1.044, 8.248], [4.16, 7.519, 8.248], [4.16, 13.994, 8.248], [0.041, 2.973, 8.989], [0.041, 9.448, 8.989], [0.041, 15.923, 8.989], [2.513, 6.211, 8.989], [2.513, 12.686, 8.989], [2.513, 19.161, 8.989], [5.091, 5.66, 9.339], [5.086, 12.11, 9.342], [5.065, 18.612, 9.34], [2.578, 2.403, 9.354], [2.602, 8.899, 9.341], [2.561, 15.371, 9.339], [0.938, 1.089, 10.204], [0.978, 7.59, 10.113], [0.911, 14.041, 10.138], [1.619, 4.335, 10.12], [1.619, 10.809, 10.19], [1.594, 17.308, 10.109], [4.174, 2.696, 11.106], [4.21, 9.216, 11.078], [4.161, 15.658, 11.05], [3.518, 5.956, 11.043], [3.505, 12.436, 11.076], [3.452, 18.951, 11.093], [0.06, 4.673, 11.864], [0.054, 11.122, 11.979], [-0.019, 17.642, 11.876], [2.494, 1.396, 12.012], [2.604, 7.909, 11.933], [2.459, 14.409, 11.84], [2.625, 4.002, 12.147], [2.676, 10.555, 12.225], [2.596, 16.955, 12.088], [5.005, 0.849, 12.268], [5.141, 7.219, 12.11], [4.999, 13.75, 12.22], [0.861, 2.833, 12.887], [0.915, 9.163, 12.791], [0.755, 15.762, 12.812], [1.844, 5.979, 12.803], [1.711, 12.554, 12.795], [1.629, 18.845, 12.856], [3.581, 14.484, 14.433], [5.368, 12.069, 14.607], [5.106, 19.125, 14.608], [6.946, 16.961, 14.606], [2.72, 22.026, 14.501], [4.012, 26.804, 14.487], [5.882, 24.176, 14.535], [7.357, 29.14, 14.672], [6.267, 14.332, 14.576], [3.009, 12.002, 14.648], [7.953, 19.598, 14.718], [4.278, 16.894, 14.488], [5.006, 21.524, 14.875], [6.564, 26.865, 14.568], [3.472, 24.283, 14.506], [4.634, 29.216, 14.58], [5.212, 15.672, 16.458], [7.095, 13.278, 16.498], [6.47, 20.53, 16.51], [3.379, 18.062, 16.495], [4.311, 23.181, 16.49], [5.7, 27.898, 16.504], [7.578, 25.505, 16.456], [3.85, 30.302, 16.552], [4.514, 13.326, 16.491], [6.384, 30.306, 16.505], [5.915, 18.079, 16.482], [7.752, 15.703, 16.451], [3.858, 20.613, 16.596], [5.068, 25.492, 16.448], [6.925, 23.063, 16.446], [3.19, 27.865, 16.501], [3.536, 14.515, 18.459], [5.451, 12.087, 18.459], [4.813, 19.371, 18.459], [6.728, 16.943, 18.459], [2.898, 21.799, 18.459], [4.174, 26.655, 18.459], [6.089, 24.227, 18.459], [7.366, 29.083, 18.459], [6.089, 14.515, 18.459], [2.898, 12.087, 18.459], [7.366, 19.371, 18.459], [4.174, 16.943, 18.459], [5.451, 21.799, 18.459], [6.728, 26.655, 18.459], [3.536, 24.227, 18.459], [4.813, 29.083, 18.459], [5.132, 15.729, 20.541], [7.047, 13.301, 20.541], [6.408, 20.585, 20.541], [3.217, 18.157, 20.541], [4.494, 23.013, 20.541], [5.77, 27.869, 20.541], [7.685, 25.441, 20.541], [3.855, 30.297, 20.541], [4.494, 13.301, 20.541], [6.408, 30.297, 20.541], [5.77, 18.157, 20.541], [7.685, 15.729, 20.541], [3.855, 20.585, 20.541], [5.132, 25.441, 20.541], [7.047, 23.013, 20.541], [3.217, 27.869, 20.541]]}, "structure_relaxed_by_DFT": {"cell_angstrom": [[5.106, 0.0, 0.0], [0.0, 19.424, 0.0], [0.0, 0.0, 26.041]], "elements": ["Si", "Si", "Si", "Si", "Si", "Si", "Ni", "Ni", "Ni", "Ni", "Ni", "Ni", "Ni", "Ni", "Ni", "Ni", "Ni", "Ni", "Si", "Si", "Si", "Si", "Si", "Si", "Si", "Si", "Si", "Si", "Si", "Si", "Ni", "Ni", "Ni", "Ni", "Ni", "Ni", "Ni", "Ni", "Ni", "Ni", "Ni", "Ni", "Si", "Si", "Si", "Si", "Si", "Si", "Si", "Si", "Si", "Si", "Si", "Si", "Ni", "Ni", "Ni", "Ni", "Ni", "Ni", "Ni", "Ni", "Ni", "Ni", "Ni", "Ni", "Si", "Si", "Si", "Si", "Si", "Si", "Cr", "Cr", "Cr", "Cr", "Cr", "Cr", "Cr", "Cr", "Cr", "Cr", "Cr", "Cr", "Cr", "Cr", "Cr", "Cr", "Cr", "Cr", "Cr", "Cr", "Cr", "Cr", "Cr", "Cr", "Cr", "Cr", "Cr", "Cr", "Cr", "Cr", "Cr", "Cr", "Cr", "Cr", "Cr", "Cr", "Cr", "Cr", "Cr", "Cr", "Cr", "Cr", "Cr", "Cr", "Cr", "Cr", "Cr", "Cr", "Cr", "Cr", "Cr", "Cr", "Cr", "Cr", "Cr", "Cr", "Cr", "Cr", "Cr", "Cr", "Cr", "Cr", "Cr", "Cr"], "positions_angstrom": [[3.425, 2.811, 5.5], [3.425, 9.286, 5.5], [3.425, 15.76, 5.5], [4.239, 6.049, 5.501], [4.239, 12.524, 5.501], [4.239, 18.999, 5.501], [0.003, 1.52, 6.281], [0.003, 7.994, 6.281], [0.003, 14.469, 6.281], [2.553, 4.756, 6.278], [2.553, 11.231, 6.278], [2.553, 17.706, 6.278], [5.042, 4.122, 6.485], [5.042, 10.596, 6.485], [5.042, 17.071, 6.485], [2.62, 0.884, 6.486], [2.62, 7.359, 6.486], [2.62, 13.834, 6.486], [0.93, 6.051, 7.211], [0.93, 12.526, 7.211], [0.93, 19.001, 7.211], [1.627, 2.815, 7.211], [1.627, 9.289, 7.211], [1.627, 15.764, 7.211], [3.5, 4.282, 8.248], [3.5, 10.757, 8.248], [3.5, 17.232, 8.248], [4.16, 1.044, 8.248], [4.16, 7.519, 8.248], [4.16, 13.994, 8.248], [0.041, 2.973, 8.989], [0.041, 9.448, 8.989], [0.041, 15.923, 8.989], [2.513, 6.211, 8.989], [2.513, 12.686, 8.989], [2.513, 19.161, 8.989], [5.089, 5.652, 9.324], [5.076, 12.106, 9.322], [5.058, 18.597, 9.318], [2.59, 2.404, 9.313], [2.605, 8.89, 9.339], [2.568, 15.359, 9.321], [0.954, 1.086, 10.123], [0.981, 7.58, 10.112], [0.92, 14.031, 10.122], [1.626, 4.327, 10.1], [1.604, 10.8, 10.182], [1.589, 17.29, 10.095], [4.2, 2.655, 11.078], [4.206, 9.164, 11.119], [4.141, 15.609, 11.063], [3.533, 5.914, 11.067], [3.484, 12.375, 11.107], [3.435, 18.869, 11.095], [0.091, 4.619, 11.854], [0.046, 11.075, 11.991], [-0.036, 17.576, 11.868], [2.51, 1.349, 11.904], [2.602, 7.845, 11.972], [2.459, 14.352, 11.852], [2.664, 3.94, 12.1], [2.637, 10.497, 12.226], [2.56, 16.907, 12.09], [5.031, 0.778, 12.118], [5.155, 7.17, 12.111], [5.007, 13.702, 12.176], [0.919, 2.742, 12.772], [0.912, 9.113, 12.791], [0.76, 15.695, 12.776], [1.83, 5.887, 12.781], [1.687, 12.506, 12.814], [1.58, 18.829, 12.79], [3.542, 14.392, 14.521], [5.384, 11.959, 14.735], [4.863, 19.223, 14.658], [6.773, 16.904, 14.708], [2.754, 21.767, 14.59], [3.958, 26.613, 14.577], [5.917, 24.085, 14.662], [7.248, 29.066, 14.801], [6.117, 14.324, 14.707], [2.907, 11.96, 14.818], [7.424, 19.335, 14.939], [4.191, 16.857, 14.576], [5.3, 21.627, 14.913], [6.498, 26.716, 14.668], [3.401, 24.152, 14.616], [4.628, 29.054, 14.751], [5.103, 15.625, 16.765], [7.011, 13.209, 16.814], [6.354, 20.494, 16.862], [3.209, 18.053, 16.828], [4.378, 22.937, 16.813], [5.641, 27.793, 16.811], [7.557, 25.375, 16.767], [3.784, 30.212, 16.856], [4.458, 13.212, 16.813], [6.323, 30.213, 16.844], [5.733, 18.045, 16.824], [7.662, 15.633, 16.766], [3.796, 20.496, 16.888], [5.011, 25.366, 16.762], [6.955, 22.941, 16.81], [3.093, 27.789, 16.81], [3.466, 14.428, 18.921], [5.381, 12.0, 18.921], [4.743, 19.284, 18.921], [6.658, 16.856, 18.921], [2.828, 21.712, 18.921], [4.104, 26.568, 18.921], [6.019, 24.14, 18.921], [7.296, 28.996, 18.921], [6.02, 14.428, 18.921], [2.828, 12.0, 18.921], [7.296, 19.284, 18.921], [4.104, 16.856, 18.921], [5.381, 21.712, 18.921], [6.658, 26.568, 18.921], [3.466, 24.14, 18.921], [4.743, 28.996, 18.921], [5.062, 15.642, 21.003], [6.977, 13.214, 21.003], [6.339, 20.498, 21.003], [3.147, 18.07, 21.003], [4.424, 22.926, 21.003], [5.7, 27.782, 21.003], [7.615, 25.354, 21.003], [3.785, 30.21, 21.003], [4.424, 13.214, 21.003], [6.339, 30.21, 21.003], [5.7, 18.07, 21.003], [7.615, 15.642, 21.003], [3.785, 20.498, 21.003], [5.062, 25.354, 21.003], [6.977, 22.926, 21.003], [3.147, 27.782, 21.003]]}, "notes_on_the_results": {"warnings": ["By PET-MAD's energies of known phases, these two would react, by 0.15 eV an atom. This is their contact before any new phase has grown."]}, "run_times": ["search of a film's placings with PET-MAD (136 atoms): 65 s on 16 vCPUs (Intel Xeon).", "r²SCAN+rVV10 relaxation of a slab in our DFT code (136 atoms): 1,572 s on 60 vCPUs (Intel Xeon).", "r²SCAN+rVV10 relaxation of a slab in our DFT code, 5 runs (64 to 72 atoms): 150 to 592 s each on 16 vCPUs (Intel Xeon)."]}